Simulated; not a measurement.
{"material": "Im-3m Cr(111) on P6₃/mmc CuS(0001)", "family": "joints between two conductors", "design": {"substrate": "CuS", "film": "Cr", "fit": 1}, "method": "One abrupt interface between two stoichiometric slabs in vacuum, at 0 K, with the film strained to the substrate. Indices are on the axes of each space group's standard setting. Each crystal was relaxed beforehand in r²SCAN+rVV10 in VASP. The learned potential PET-MAD ranked its faces and endings, and with D3 chose the arrangement, and but for magnetic metals and some other magnets set the film's thinning and inner displacements and each slab's far face, which DFT holds as they are. r²SCAN+rVV10 in our DFT code (PAW, 480 eV, dipole correction) relaxed up to 6 Å on each side of the interface, and the same atoms of each slab alone, for up to three pairs of endings. The values are those of the pair with the highest work of separation less the cost of its two cuts, which is the potential's less what the bare slabs gain in DFT.", "check_against_measurements": {"summary": "The works were compared with published values for 30 pairs. The 6 pairs of solid elements, whose values rest on estimated surface energies, were 0.27 J/m² off (root mean square), but the 24 of a metal on a carbide, nitride or boride, mostly measured as liquid drops and then raised by 28% (the median by which the solid metals' calculated surface energies exceed their liquids' measured surface tensions), were 1.3 J/m² too high on average, and their differences hardly beat predicting none (1.15 against 1.26 J/m²). The work functions of 41 faces, nearly all of elements, were 0.31 eV off, and 0.11 eV too low on average. Works between other compounds, and the distance, are unchecked. About a fifth of the library was added after this comparison: most of its magnets, ordered alloys and semimetals, every crystal of over 24 atoms, and those with Pr, Nd or a noble gas.", "properties": {"work of separation": {"bar": "missed, with an error in a change of 1.18 J/m², against a bar of 0.45 and 1.44 for predicting no change", "least_change_taken_as_resolved": "1.45 J/m²"}, "contact potential": {"bar": "missed, with an error in a change of 0.41 eV, against a bar of 0.30 and 0.82 for predicting no change", "least_change_taken_as_resolved": "0.45 eV"}}}, "warnings": ["r²SCAN makes chromium's moments several times too large, and its real order is a spin-density wave, so these values needn't be real chromium's.", "Chromium's calculated lattice constant is 2.3% over the measured one, so the strains aren't real chromium's.", "Nothing tests how far the two crystals would react in time, or whether this interface could be grown. Other faces, endings or oxygen contents can give very different values."], "caution": "Some of these results are doubtful; see the notes after them.", "substrate": {"formula": "CuS", "space_group": "P6_3/mmc", "lattice_lengths_A": [3.755, 3.755, 16.253], "face": "(0001)", "cells_in_the_ending": 1, "outer_planes_before_relaxing": "Cu, S at 0.7 Å, S at 2.8 Å", "on_the_relaxed_bare_face": "each element's outermost atom lies at a depth of 0.0 Å for Cu and 0.2 Å for S", "bare_work_function_eV": 3.74}, "film": {"formula": "Cr", "space_group": "Im-3m", "lattice_lengths_A": [2.951, 2.951, 2.951], "face": "(111)", "cells_in_the_ending": 1, "outer_planes_before_relaxing": "Cr, Cr at 0.9 Å, Cr at 1.7 Å, Cr at 2.6 Å", "space_group_note": "The group is that without the spins. The cell was relaxed in a magnetic order of lower symmetry.", "note": "The lattice lengths are the unstrained crystal's, and the bare levels the strained film's.", "bare_work_function_eV": 3.85}, "fit": "3 cells of Cr(111) on 4 of CuS(0001), with [11-2] along [11-20], in 48.8 Å² and 90 atoms; the film is strained by +3.9% and +3.9% in the plane and −4.3% along its normal", "values": {"work_of_separation_J_per_m2": 3.55, "shortest_distance_across_A": 2.33, "contact_potential_eV": 0.11}, "standard_errors": {}, "definitions": {"work_of_separation_J_per_m2": "The energy to part the interface into two relaxed slabs, with the film still strained.", "shortest_distance_across_A": "The shortest distance between an atom of the substrate and one of the film.", "contact_potential_eV": "The film's work function less the substrate's, on the bare faces that join."}, "search": ["the learned potential PET-MAD, with D3's dispersion, relaxed 32 placings of 2 pairs of endings, and has a work of separation of 4.95 J/m² for this one", "CuS ends, before relaxing and in one cell of its face, in Cu, S at 0.7 Å, S at 2.8 Å", "Cr ends, before relaxing and in one cell of its face, in Cr, Cr at 0.9 Å, Cr at 1.7 Å, Cr at 2.6 Å", "the potential has no spin, and was given V in place of Cr", "in the search, magnetic Cr kept its bulk's structure throughout"], "other_endings": ["in the same DFT with CuS ending in CuS, Cu at 2.3 Å, which ranks 0.77 J/m² behind: contact potential −1.79 eV and work of separation 2.77 J/m², with a bare work function of 5.64 eV for CuS and Cr–S nearest across (its joined cell's furthest atom, of Cu, moved 1.24 Å; less sure, for a rearranged joined cell)"], "bonding": "shortest distance across 2.33 Å (Cr–S, the film's atom first); contacts within 1.17 times their covalent radii and 0.7 Å of both atoms' shortest: Cr–S 22.5 per nm² at 2.33–2.57 Å, Cr–Cu 28.7 per nm² at 2.51–2.99 Å", "magnetism": ["bulk Cr is antiferromagnetic, with 2.7 µB on Cr, which came lowest from 3 collinear starts in VASP's r²SCAN before it was relaxed, by 293 meV for each magnetic atom; longer and non-collinear orders weren't tried, and the real crystal's may differ", "in our DFT code's spheres, which differ from VASP's, its magnetic atoms nearest the interface have 2.7 to 3.0 µB on Cr, against 3.1 to 3.3 µB on Cr at the bare face; inside the slab they have 2.6 µB on Cr", "Cr's cells are counted as magnetic ones, and its slab's moments needn't cancel", "with spins started as in the bulk, the joined cell has −0.2 µB, and its parts −0.8"], "moments_of_the_structures_atoms_bohr_magnetons": [-0.0, -0.0, -0.0, -0.0, -0.0, -0.0, -0.0, -0.0, -0.03, 0.0, -0.12, -0.01, -0.0, -0.0, -0.0, -0.0, -0.0, -0.0, -0.0, -0.0, -0.01, -0.01, 0.02, 0.07, -0.0, -0.0, -0.0, -0.0, -0.0, -0.0, -0.01, -0.01, -0.05, -0.02, 0.03, -0.01, -0.0, -0.0, -0.0, -0.0, -0.0, -0.0, -0.0, -0.01, -0.04, -0.08, 0.02, 0.08, -3.32, 3.09, -2.7, 2.63, -2.56, 2.58, -2.6, 2.7, -2.68, 2.67, -2.72, 2.69, -2.74, 2.99, -3.32, 3.09, -2.7, 2.63, -2.56, 2.58, -2.61, 2.66, -2.58, 2.8, -2.69, 2.75, -2.7, 2.74, -3.32, 3.09, -2.7, 2.63, -2.56, 2.58, -2.6, 2.66, -2.59, 2.66, -2.67, 2.78, -2.71, 2.74], "structure": {"cell_A": [[7.51, 0.0, 0.0], [-3.755, 6.504, 0.0], [0.0, 0.0, 40.32]], "symbols": "Cu S Cu S S Cu Cu S Cu S S Cu Cu S Cu S S Cu Cu S Cu S S Cu Cu S Cu S S Cu Cu S Cu S S Cu Cu S Cu S S Cu Cu S Cu S S Cu Cr Cr Cr Cr Cr Cr Cr Cr Cr Cr Cr Cr Cr Cr Cr Cr Cr Cr Cr Cr Cr Cr Cr Cr Cr Cr Cr Cr Cr Cr Cr Cr Cr Cr Cr Cr Cr Cr Cr Cr Cr Cr", "substrate_atoms": 48, "positions_from_the_learned_potential_A": [[-0.01, 2.16, 7.08], [1.87, 1.08, 7.09], [1.88, 1.08, 9.37], [3.76, 6.5, 10.11], [0.0, 0.0, 12.21], [0.0, 2.17, 12.9], [1.88, 1.08, 15.22], [0.0, 2.17, 15.22], [0.06, 2.18, 17.6], [-3.7, 6.47, 18.33], [3.22, 4.58, 22.06], [-1.9, 6.47, 19.75], [-1.88, 5.42, 7.08], [-0.01, 4.33, 7.09], [0.0, 4.33, 9.37], [5.63, 3.25, 10.11], [5.63, 3.25, 12.21], [-1.88, 5.42, 12.9], [0.0, 4.34, 15.22], [-1.88, 5.42, 15.22], [-1.88, 5.28, 17.49], [5.64, 3.19, 18.28], [5.48, 0.96, 21.21], [-0.45, 2.53, 21.74], [3.75, 2.16, 7.08], [5.63, 1.08, 7.09], [5.64, 1.08, 9.37], [0.0, 6.5, 10.11], [3.76, -0.0, 12.21], [3.76, 2.17, 12.9], [5.63, 1.08, 15.22], [3.76, 2.17, 15.22], [3.7, 2.24, 17.59], [3.67, 0.03, 18.27], [-1.06, 4.7, 21.2], [5.63, 1.03, 18.94], [1.87, 5.42, 7.08], [3.75, 4.33, 7.09], [3.76, 4.33, 9.37], [1.88, 3.25, 10.11], [1.88, 3.25, 12.21], [1.88, 5.42, 12.9], [3.76, 4.34, 15.22], [1.88, 5.42, 15.22], [1.84, 5.33, 17.64], [1.87, 3.24, 18.3], [1.67, 1.87, 21.15], [3.33, 0.35, 21.8], [5.8, 0.34, 33.24], [0.79, 0.34, 32.43], [3.29, 4.67, 31.61], [5.8, 0.34, 30.8], [0.79, 0.34, 29.98], [3.29, 4.67, 29.17], [5.8, 0.34, 28.35], [0.79, 0.34, 27.54], [3.29, 4.67, 26.72], [5.8, 0.34, 25.91], [0.79, 0.34, 25.09], [3.29, 4.67, 24.27], [5.8, 0.34, 23.46], [0.79, 0.34, 22.64], [2.04, 2.5, 33.24], [4.54, 2.5, 32.43], [3.29, 0.34, 31.61], [2.04, 2.5, 30.8], [4.54, 2.5, 29.98], [3.29, 0.34, 29.17], [2.04, 2.5, 28.35], [4.54, 2.5, 27.54], [3.29, 0.34, 26.72], [2.04, 2.5, 25.91], [4.54, 2.5, 25.09], [3.29, 0.34, 24.27], [2.04, 2.5, 23.46], [4.54, 2.5, 22.64], [-1.71, 4.67, 33.24], [0.79, 4.67, 32.43], [-0.46, 2.5, 31.61], [-1.71, 4.67, 30.8], [0.79, 4.67, 29.98], [-0.46, 2.5, 29.17], [-1.71, 4.67, 28.35], [0.79, 4.67, 27.54], [-0.46, 2.5, 26.72], [-1.71, 4.67, 25.91], [0.79, 4.67, 25.09], [-0.46, 2.5, 24.27], [-1.71, 4.67, 23.46], [0.79, 4.67, 22.64]], "relaxed_positions_A": [[-0.01, 2.16, 7.08], [1.87, 1.08, 7.09], [1.88, 1.08, 9.37], [3.76, 6.5, 10.11], [0.0, 0.0, 12.21], [0.0, 2.17, 12.9], [1.88, 1.08, 15.22], [0.0, 2.17, 15.22], [0.03, 2.15, 17.68], [-3.71, 6.44, 18.38], [3.07, 4.34, 21.98], [-1.85, 6.28, 19.77], [-1.88, 5.42, 7.08], [-0.01, 4.33, 7.09], [0.0, 4.33, 9.37], [5.63, 3.25, 10.11], [5.63, 3.25, 12.21], [-1.88, 5.42, 12.9], [0.0, 4.34, 15.22], [-1.88, 5.42, 15.22], [-1.92, 5.22, 17.49], [5.6, 3.16, 18.35], [5.46, 1.05, 21.31], [-0.39, 2.55, 21.93], [3.75, 2.16, 7.08], [5.63, 1.08, 7.09], [5.64, 1.08, 9.37], [0.0, 6.5, 10.11], [3.76, 0.0, 12.21], [3.76, 2.17, 12.9], [5.63, 1.08, 15.22], [3.76, 2.17, 15.22], [3.67, 2.21, 17.65], [3.67, -0.01, 18.27], [-0.98, 4.71, 21.32], [5.61, 0.99, 18.99], [1.87, 5.42, 7.08], [3.75, 4.33, 7.09], [3.76, 4.33, 9.37], [1.88, 3.25, 10.11], [1.88, 3.25, 12.21], [1.88, 5.42, 12.9], [3.76, 4.34, 15.22], [1.88, 5.42, 15.22], [1.84, 5.32, 17.73], [1.84, 3.23, 18.37], [1.52, 1.59, 21.16], [3.33, 0.44, 21.98], [5.82, 0.39, 33.52], [0.81, 0.39, 32.71], [3.32, 4.73, 31.89], [5.82, 0.39, 31.08], [0.81, 0.39, 30.26], [3.32, 4.73, 29.45], [5.82, 0.39, 28.63], [0.81, 0.39, 27.76], [3.32, 4.73, 26.92], [5.82, 0.39, 26.11], [0.8, 0.37, 25.19], [3.3, 4.71, 24.37], [5.73, 0.48, 23.59], [0.57, 0.0, 22.57], [2.06, 2.56, 33.52], [4.57, 2.56, 32.71], [3.32, 0.39, 31.89], [2.06, 2.56, 31.08], [4.57, 2.56, 30.26], [3.32, 0.39, 29.45], [2.06, 2.56, 28.63], [4.56, 2.57, 27.77], [3.31, 0.4, 26.94], [2.06, 2.56, 26.06], [4.55, 2.6, 25.24], [3.3, 0.4, 24.49], [2.02, 2.47, 23.35], [4.58, 2.73, 22.72], [-1.69, 4.73, 33.52], [0.81, 4.73, 32.71], [-0.44, 2.56, 31.89], [-1.69, 4.73, 31.08], [0.81, 4.73, 30.26], [-0.44, 2.56, 29.45], [-1.69, 4.73, 28.63], [0.82, 4.73, 27.77], [-0.44, 2.56, 26.93], [-1.7, 4.73, 26.11], [0.85, 4.72, 25.25], [-0.43, 2.55, 24.47], [-1.58, 4.72, 23.6], [0.92, 4.78, 22.73]], "largest_force_eV_per_A": 0.05}, "notes_on_the_results": {"warnings": ["The joined cell has rearranged, moving an atom of Cu in CuS by 4.0 Å, and another search could end elsewhere.", "The crystals have begun to react or mix, and the values include that. These atoms have lost at least half of their shortest bonds to their own crystal, and are bonded to the other: 1 S of CuS (from Cu to Cr)."]}, "run_times": ["structure search with the learned potential PET-MAD and D3 (90 atoms): 201 s on 16 vCPUs (AMD EPYC).", "r²SCAN+rVV10 relaxation of a slab in our DFT code, 5 runs (42 to 90 atoms): 57 to 3,122 s each on 16 vCPUs (AMD EPYC, Intel Xeon).", "r²SCAN+rVV10 single point of a slab in our DFT code, 2 runs (90 atoms): 206 to 314 s each on 60 vCPUs (AMD EPYC).", "r²SCAN+rVV10 single point of a slab in our DFT code, 3 runs (42 to 48 atoms): 50 to 198 s each on 16 vCPUs (AMD EPYC, Intel Xeon)."]}